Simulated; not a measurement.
{"formula": "SiP2O7", "space_group": "P6_3/m", "property": "a calculation that gave no result", "of": {"calculation": "a search for hops in a learned potential", "settings": {"ion": "O", "by": "interstitial"}}, "method": {"name": "a search for hops in a learned potential, for the crystal as relaxed in r²SCAN", "program": "UPET 0.3.1, and the DFT code"}, "notes": ["The remaining notes are on the crystal's structure and ground state.", "A real form can lie above another if it is made at high pressure or temperature. DFT can also misrank two forms, as r²SCAN puts rutile above anatase, and hcp Co above bcc.", "The gap in r²SCAN is typically 20 to 30% too narrow, by our tests."], "structure": {"cell": {"a": 4.718, "c": 12.032}, "sites": [["Si", "2b", 0, 0, 0], ["P", "4f", "1/3", "2/3", 0.12], ["O", "2c", "1/3", "2/3", 0.25], ["O", "12i", 0.0637, 0.3298, 0.086]], "relaxed_in": "r²SCAN", "starting_structure": "a measured one from the Crystallography Open Database"}, "ground_state": {"method": "r²SCAN", "program": "dft", "energy_above_hull_meV_per_atom": 6, "magnetic_order": "none"}, "notes_on_the_results": {"notes": ["No barrier is given for interstitial O, since the search in the learned potential failed to reach the saddle of a hop that may decide the barrier, and a second search, in PET-OMat, gave no sound path either. So DFT had no sound path to calculate. The search ran in the learned potential PET-MAD, in a supercell of 80 atoms that repeats every 9.4 Å, with the crystal's lattice held. The interstitial and its saddles were then relaxed again in a cell of 240 atoms (15.3 Å), whose energies are given. The potential has no notion of charge. The interstitial can rest in several forms. Form A is a pair of O atoms 1.44 Å apart that share one O1 site. Form B, which is 0.14 eV higher, is at (0.09, 0.35, 0.17), with 1 P at 1.58 Å and 1 O at 1.46 Å. Form C, which is 0.78 eV higher, is a pair of O atoms 1.45 Å apart that share one O2 site. Form D, which is 1.19 eV higher, is at (0.46, 0.15, 0.18), with 1 O at 1.49 Å. Form E is 1.84 eV higher and F is 2.27 eV higher. Energies are counted from the interstitial's lowest form. The interstitial's lowest hops are one from form A to form A, of 1.30 Å along ⟨2 −1 0⟩, with its saddle at 0.07 eV; one from form A to form D, in which 2 atoms move together, by 1.46 and 0.82 Å, at 1.20 eV; one from form C to form D, in which the interstitial only turns in place, 2 atoms moving by 1.12 and 0.80 Å, at 1.21 eV; one from form A to form C, in which 3 atoms move together, by 1.55, 0.82 and 0.80 Å, at 1.30 eV; one from form B to form C, in which the interstitial only turns in place, 2 atoms moving by 0.92 and 0.82 Å, at 1.67 eV. Of 40 candidate hops, 10 were followed to a saddle. As the potential relaxes them, without DFT, the hops that it followed to a saddle cross the crystal in the ab plane at 2.00 eV, which is at best an upper limit. That figure doesn't count as a value. Halfway along, and roughly relaxed by the potential in the smaller cell, 3 hops whose saddles weren't reached lie at 0.06 eV (though its saddle is probably over 0.18), 0.35 eV (though its saddle is probably over 1.01) and 1.38 eV. The search broke down there, so that is no result. One of their bands had its highest image at 1.95 eV when given up, which is no result either. The search was then repeated with PET-OMat as the potential. As the potential relaxes them, without DFT, the hops that it followed to a saddle cross the crystal along c at 0.89 eV, which is at best an upper limit. That figure doesn't count as a value. Halfway along, and roughly relaxed by the potential in the smaller cell, 3 hops whose saddles weren't reached lie at 0.26 eV, 0.53 eV (though its saddle is probably over 0.87) and 1.52 eV. The search broke down there, so that is no result. Their bands had their highest images at 2.89 eV, 13.97 eV and 2.91 eV when given up, which is no result either. Every barrier, place, length and energy here, but the perfect crystal's, comes from structures that the learned potential relaxed and DFT didn't. Fixed settings of the search for hops, unless a run says otherwise: BFGS relaxes the defect's forms to 0.015 eV/Å or for 150 steps, whichever comes first. Each hop is first relaxed halfway along, in up to 5 of the roomiest ways past the atoms in between. Only hops that may bear on a barrier, and a few more, get a band, by one of those ways. Another way gets one only if its middle lies below that band's top, so a lower way can be missed. A band starts with 5 to 9 images between its ends, and has springs of 1 eV/Å² and the improved tangent. FIRE moves it to 0.3 eV/Å or for 25 steps, and then, with its top image climbing and looser limits for the others, to 0.04 eV/Å or for 80 steps. A band that passes a resting place is split there. A top image that hasn't settled is then moved on its own, by BFGS. A hop is given up if its ends relax to other places, if over 0.12 eV/Å is left on its top image, or if an atom jumps over 2.2 Å between images. In a larger cell BFGS relaxes each form and saddle to 0.01 eV/Å or for 110 steps, with a saddle kept from moving along its unstable mode, or along its band if none is found. It counts as lost there if its fastest atom's distance to one of its 4 nearest neighbours changes by over 0.3 Å. Any band still running 120 minutes into the search is stopped, and so is any relaxation at 180 minutes. Fixed settings of the denser bands in PET-MAD: up to 12 hops that still have no saddle, and may decide the easiest path or the barrier that was asked for, get such bands from two starts, and keep the lower. Those have 7 to 35 images between their ends, whatever number the run has set, and springs of 5 eV/Å². FIRE moves them whole for up to 250 steps, and only then do their top images climb, by BFGS. They are given up 220 minutes into the search, and in this potential the search's other two limits on time are 180 minutes longer than usual. Within one search, any second potential only recalculates the energies, with no atom moved, and its figures aren't given here.", "The remaining notes are on the crystal's structure and ground state.", "The crystal's relaxation began in space group P6_3 with 20 atoms in the primitive cell, and ended within 0.03 Å of the higher symmetry of space group P6_3/m.", "The crystal lies 6 meV per atom above another structure of this formula, a measured one (COD 8103663) in space group P2_1/c."]}, "run_times": {"this_calculation": ["The learned potential PET-MAD, relaxations and nudged elastic bands for an interstitial's hops, then single points of the smaller cell in PET-OMat (81 atoms, at least 10 paths, minima and saddles relaxed again with 241 atoms): 4.6 h on 16 vCPUs (AMD EPYC).", "The learned potential PET-OMat, relaxations and nudged elastic bands for an interstitial's hops, then single points of the smaller cell in PET-MAD (81 atoms, at least 15 paths, minima and saddles relaxed again with 241 atoms): 4.0 h on 16 vCPUs (AMD EPYC).", "Together these used 138 vCPU-hours."]}}